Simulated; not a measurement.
{"formula": "CrF3", "space_group": "P4/mbm", "property": "band gap", "method": {"name": "HSE06, without phonons or spin–orbit coupling", "program": "dft", "known_error": "In our tests on 44 magnetic insulators of 3d metals, HSE06 missed the measured gap, mostly an edge of absorption, by 0.7 eV on average, and was usually too wide."}, "notes": ["Whether the gap is direct is judged in the zone of the magnetic cell, which is twice as large as the crystal's primitive cell and folds its bands.", "Excitations within a partly filled d shell can absorb light far below this gap.", "The remaining notes are on the crystal's structure and ground state.", "r²SCAN+U can choose the wrong magnetic order, or give one to a crystal that really has none."], "values": {"band_gap_eV": 5.07, "gap_type": "direct", "least_direct_gap_eV": 5.07, "sizes_of_the_largest_moments_within_atomic_spheres_μB": {"Cr": 2.42}}, "measured": ["Measured on CrF3 (rhombohedral VF3 type, R-3c): ordered moment 3 μB (for Cr, neutron diffraction).", "Measured on CrF3 (R-3c): ordered moment 3 μB (for Cr, 4.2 K)."], "structure": {"cell": {"a": 5.25, "c": 3.806}, "sites": [["Cr", "2a", 0, 0, 0], ["F", "2b", 0, 0, 0.5], ["F", "4g", 0.1914, 0.6914, 0]], "relaxed_in": "r²SCAN+U (U = 1 eV on Cr)", "starting_structure": "a guess, made by putting other elements into another crystal's structure, and relaxing or resizing it with learned potentials"}, "ground_state": {"method": "r²SCAN+U", "program": "dft", "energy_above_hull_meV_per_atom": 22, "band_gap_eV": 3.29, "magnetic_order": "antiferromagnetic"}, "notes_on_the_results": {"notes": ["The remaining notes are on the crystal's structure and ground state.", "The crystal lies 22 meV per atom above another structure of this formula, a measured one (COD 2102652) in space group R-3c."]}, "run_times": {"this_property": ["HSE06 single point (16 atoms, 32 k-points, spin-polarised): 14 s on 16 vCPUs (AMD EPYC)."]}}